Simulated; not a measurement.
{"material": "amorphous Sc₀.₆Ti₀.₄O₁.₇ on GaN", "family": "amorphous insulators on GaN and silicon carbide", "design": {"channel": "GaN", "host": "Sc", "guest": "Ti", "share": 0.4, "nitrogen": 0}, "what": "one periodic stack of amorphous Sc₀.₆Ti₀.₄O₁.₇ and GaN(0001), with two interfaces", "formula": "Ga120Sc24Ti16H18N120O77", "method": "Quenched from the melt with the learned potential PET-MAD, and partly relaxed in r²SCAN with the channel's inner planes held. The barriers use this stack's line-up, HSE06 edges for the channel, and dielectric-dependent PBE0 edges for the vibrating glass. The channel is two mirrored halves, whose backs are capped with hydrogen and face each other across a gap.", "check_against_measurements": {"summary": "Barriers for holes were compared with 18 photoemission values from three groups, mostly of simple oxides on GaN. A change of insulator within one group's values was 0.63 eV off, against 1.03 eV for predicting no change, but among the metal oxides alone it was hardly better than predicting no change. Barriers for electrons failed the same check (1.6 eV off, no better than no change), and oxynitrides, the interface's own dipole and the other properties are unchecked.", "properties": {"barrier for holes": {"bar": "missed, with an error in a change of 0.63 eV, where 0.5 was allowed and predicting no change gives 1.03", "least_change_taken_as_resolved": "0.65 eV"}}, "failed": {"barrier for electrons": "an error in a change of 1.63 eV, against a bar of 0.50 and 1.60 for predicting no change"}}, "known_limit": "Against 12 measured cases on GaN and SiC, ten of this method's conduction edges were within about 0.8 eV, as often high as low. MgO's was about 3 eV too low, and that of an oxide of Al and Ti 1.5 eV too high. So a change in the barrier for electrons between insulators was no better than predicting none.", "caveats": ["By our own rule, a cell is partly crystallised if its cations' strongest Bragg peak is over half a perfect crystal's. Glassy ones have 0.15 to 0.4 of it, and some lie between.", "The hybrid's gaps of these glasses can miss those of real films by about 2 eV either way. Silica's is 9.9 eV against a measured 8.9 (Afanas'ev and Stesmans, 2000), and MgO's barriers on GaN are 2.3 eV for holes and 0.1 for electrons, against a measured 1.2 and 2.8 (Supardan and colleagues, 2019)."], "quench_ps": 13.8, "partly_crystallised": false, "strongest_bragg_peak_of_the_cations": 0.424, "barriers_ev": {"electrons": 1.021, "holes": 1.056}, "r2scan_gap_at_one_k_point_ev": 2.405, "largest_force_left_ev_angstrom": 0.131, "structure_from_learned_potential": {"lattice_angstrom": [[9.567, 5.524, 0.0], [-9.567, 5.524, 0.0], [0.0, 0.0, 46.982]], "sites_fractional": [["Ga", 0.9994, 0.5024, 0.5979], ["Ga", 0.1662, 0.8328, 0.5951], ["Ga", 0.9982, 0.0022, 0.5957], ["Ga", 0.1644, 0.3386, 0.5969], ["Ga", 0.3299, 0.6676, 0.5987], ["Ga", 0.3328, 0.1685, 0.594], ["Ga", 0.4967, 0.5012, 0.5958], ["Ga", 0.666, 0.8344, 0.5997], ["Ga", 0.5021, 0.9994, 0.5969], ["Ga", 0.6644, 0.3344, 0.5964], ["Ga", 0.8286, 0.662, 0.5983], ["Ga", 0.8349, 0.1673, 0.5993], ["N", 0.1659, 0.6664, 0.583], ["N", 0.3354, 0.001, 0.583], ["N", 0.165, 0.169, 0.583], ["N", 0.3316, 0.504, 0.5835], ["N", 0.4993, 0.8317, 0.5843], ["N", 0.4995, 0.3352, 0.5823], ["N", 0.6659, 0.6689, 0.5845], ["N", 0.8303, 0.9997, 0.584], ["N", 0.6676, 0.1677, 0.5842], ["N", 0.8318, 0.4992, 0.5837], ["N", 0.9966, 0.8326, 0.5839], ["N", 0.9957, 0.3344, 0.5839], ["Ga", 0.1668, 0.6659, 0.5418], ["Ga", 0.3341, 0.9999, 0.5415], ["Ga", 0.1661, 0.1672, 0.5415], ["Ga", 0.3329, 0.5009, 0.542], ["Ga", 0.5, 0.8325, 0.5426], ["Ga", 0.5006, 0.334, 0.5412], ["Ga", 0.6672, 0.6678, 0.5425], ["Ga", 0.8321, 0.9999, 0.5423], ["Ga", 0.6673, 0.1668, 0.5424], ["Ga", 0.8337, 0.5002, 0.5421], ["Ga", 0.999, 0.8329, 0.542], ["Ga", 0.9988, 0.3332, 0.5424], ["N", 0.0, 0.5, 0.5283], ["N", 0.1667, 0.8333, 0.5283], ["N", 0.0, 0.0, 0.5283], ["N", 0.1667, 0.3333, 0.5283], ["N", 0.3333, 0.6667, 0.5283], ["N", 0.3333, 0.1667, 0.5283], ["N", 0.5, 0.5, 0.5283], ["N", 0.6667, 0.8333, 0.5283], ["N", 0.5, 0.0, 0.5283], ["N", 0.6667, 0.3333, 0.5283], ["N", 0.8333, 0.6667, 0.5283], ["N", 0.8333, 0.1667, 0.5283], ["Ga", 0.0, 0.5, 0.4866], ["Ga", 0.1667, 0.8333, 0.4866], ["Ga", 0.0, 0.0, 0.4866], ["Ga", 0.1667, 0.3333, 0.4866], ["Ga", 0.3333, 0.6667, 0.4866], ["Ga", 0.3333, 0.1667, 0.4866], ["Ga", 0.5, 0.5, 0.4866], ["Ga", 0.6667, 0.8333, 0.4866], ["Ga", 0.5, 0.0, 0.4866], ["Ga", 0.6667, 0.3333, 0.4866], ["Ga", 0.8333, 0.6667, 0.4866], ["Ga", 0.8333, 0.1667, 0.4866], ["N", 0.1667, 0.6667, 0.473], ["N", 0.3333, 1.0, 0.473], ["N", 0.1667, 0.1667, 0.473], ["N", 0.3333, 0.5, 0.473], ["N", 0.5, 0.8333, 0.473], ["N", 0.5, 0.3333, 0.473], ["N", 0.6667, 0.6667, 0.473], ["N", 0.8333, 1.0, 0.473], ["N", 0.6667, 0.1667, 0.473], ["N", 0.8333, 0.5, 0.473], ["N", 0.0, 0.8333, 0.473], ["N", 1.0, 0.3333, 0.473], ["Ga", 0.1667, 0.6667, 0.4314], ["Ga", 0.3333, 1.0, 0.4314], ["Ga", 0.1667, 0.1667, 0.4314], ["Ga", 0.3333, 0.5, 0.4314], ["Ga", 0.5, 0.8333, 0.4314], ["Ga", 0.5, 0.3333, 0.4314], ["Ga", 0.6667, 0.6667, 0.4314], ["Ga", 0.8333, 1.0, 0.4314], ["Ga", 0.6667, 0.1667, 0.4314], ["Ga", 0.8333, 0.5, 0.4314], ["Ga", 0.0, 0.8333, 0.4314], ["Ga", 1.0, 0.3333, 0.4314], ["N", 0.0, 0.5, 0.4177], ["N", 0.1667, 0.8333, 0.4177], ["N", 0.0, 0.0, 0.4177], ["N", 0.1667, 0.3333, 0.4177], ["N", 0.3333, 0.6667, 0.4177], ["N", 0.3333, 0.1667, 0.4177], ["N", 0.5, 0.5, 0.4177], ["N", 0.6667, 0.8333, 0.4177], ["N", 0.5, 0.0, 0.4177], ["N", 0.6667, 0.3333, 0.4177], ["N", 0.8333, 0.6667, 0.4177], ["N", 0.8333, 0.1667, 0.4177], ["Ga", 0.0, 0.5, 0.3761], ["Ga", 0.1667, 0.8333, 0.3761], ["Ga", 0.0, 0.0, 0.3761], ["Ga", 0.1667, 0.3333, 0.3761], ["Ga", 0.3333, 0.6667, 0.3761], ["Ga", 0.3333, 0.1667, 0.3761], ["Ga", 0.5, 0.5, 0.3761], ["Ga", 0.6667, 0.8333, 0.3761], ["Ga", 0.5, 0.0, 0.3761], ["Ga", 0.6667, 0.3333, 0.3761], ["Ga", 0.8333, 0.6667, 0.3761], ["Ga", 0.8333, 0.1667, 0.3761], ["N", 0.1667, 0.6667, 0.3625], ["N", 0.3333, 1.0, 0.3625], ["N", 0.1667, 0.1667, 0.3625], ["N", 0.3333, 0.5, 0.3625], ["N", 0.5, 0.8333, 0.3625], ["N", 0.5, 0.3333, 0.3625], ["N", 0.6667, 0.6667, 0.3625], ["N", 0.8333, 1.0, 0.3625], ["N", 0.6667, 0.1667, 0.3625], ["N", 0.8333, 0.5, 0.3625], ["N", 0.0, 0.8333, 0.3625], ["N", 1.0, 0.3333, 0.3625], ["H", 0.3333, 1.0, 0.3407], ["H", 0.1667, 0.1667, 0.3407], ["H", 0.3333, 0.5, 0.3407], ["H", 0.5, 0.8333, 0.3407], ["H", 0.6667, 0.6667, 0.3407], ["H", 0.6667, 0.1667, 0.3407], ["H", 0.8333, 0.5, 0.3407], ["H", 0.0, 0.8333, 0.3407], ["H", 1.0, 0.3333, 0.3407], ["Ga", 0.0013, 0.4965, 0.0015], ["Ga", 0.1685, 0.8313, 0.0003], ["Ga", 0.0033, 0.9975, 0.9999], ["Ga", 0.1676, 0.3305, 0.0007], ["Ga", 0.3343, 0.665, 0.0007], ["Ga", 0.335, 0.1638, 0.0007], ["Ga", 0.4993, 0.4947, 0.9986], ["Ga", 0.6686, 0.8294, 0.0007], ["Ga", 0.5024, 0.9989, 0.9985], ["Ga", 0.6692, 0.3302, 0.9986], ["Ga", 0.833, 0.6611, 0.0004], ["Ga", 0.8345, 0.1655, 0.9999], ["N", 0.1673, 0.6649, 0.0143], ["N", 0.3362, 0.9979, 0.0135], ["N", 0.1676, 0.1642, 0.0142], ["N", 0.3349, 0.4979, 0.0135], ["N", 0.5027, 0.833, 0.0136], ["N", 0.5031, 0.3311, 0.0131], ["N", 0.6649, 0.6609, 0.0135], ["N", 0.8356, 0.9982, 0.0133], ["N", 0.6676, 0.1642, 0.0134], ["N", 0.8338, 0.4955, 0.0141], ["N", 0.9995, 0.8291, 0.0135], ["N", 0.0015, 0.3297, 0.0141], ["Ga", 0.1668, 0.6667, 0.0555], ["Ga", 0.3343, 0.9998, 0.055], ["Ga", 0.1667, 0.1663, 0.0554], ["Ga", 0.334, 0.4999, 0.0551], ["Ga", 0.5006, 0.8339, 0.055], ["Ga", 0.501, 0.3335, 0.0548], ["Ga", 0.6661, 0.6655, 0.0551], ["Ga", 0.8338, 0.0, 0.055], ["Ga", 0.6666, 0.1664, 0.0548], ["Ga", 0.833, 0.499, 0.0553], ["Ga", 0.9999, 0.8327, 0.0551], ["Ga", 0.0002, 0.3326, 0.0555], ["N", 0.0, 0.5, 0.0689], ["N", 0.1667, 0.8333, 0.0689], ["N", 0.0, 0.0, 0.0689], ["N", 0.1667, 0.3333, 0.0689], ["N", 0.3333, 0.6667, 0.0689], ["N", 0.3333, 0.1667, 0.0689], ["N", 0.5, 0.5, 0.0689], ["N", 0.6667, 0.8333, 0.0689], ["N", 0.5, 0.0, 0.0689], ["N", 0.6667, 0.3333, 0.0689], ["N", 0.8333, 0.6667, 0.0689], ["N", 0.8333, 0.1667, 0.0689], ["Ga", 0.0, 0.5, 0.1106], ["Ga", 0.1667, 0.8333, 0.1106], ["Ga", 0.0, 0.0, 0.1106], ["Ga", 0.1667, 0.3333, 0.1106], ["Ga", 0.3333, 0.6667, 0.1106], ["Ga", 0.3333, 0.1667, 0.1106], ["Ga", 0.5, 0.5, 0.1106], ["Ga", 0.6667, 0.8333, 0.1106], ["Ga", 0.5, 0.0, 0.1106], ["Ga", 0.6667, 0.3333, 0.1106], ["Ga", 0.8333, 0.6667, 0.1106], ["Ga", 0.8333, 0.1667, 0.1106], ["N", 0.1667, 0.6667, 0.1242], ["N", 0.3333, 1.0, 0.1242], ["N", 0.1667, 0.1667, 0.1242], ["N", 0.3333, 0.5, 0.1242], ["N", 0.5, 0.8333, 0.1242], ["N", 0.5, 0.3333, 0.1242], ["N", 0.6667, 0.6667, 0.1242], ["N", 0.8333, 1.0, 0.1242], ["N", 0.6667, 0.1667, 0.1242], ["N", 0.8333, 0.5, 0.1242], ["N", 0.0, 0.8333, 0.1242], ["N", 1.0, 0.3333, 0.1242], ["Ga", 0.1667, 0.6667, 0.1658], ["Ga", 0.3333, 1.0, 0.1658], ["Ga", 0.1667, 0.1667, 0.1658], ["Ga", 0.3333, 0.5, 0.1658], ["Ga", 0.5, 0.8333, 0.1658], ["Ga", 0.5, 0.3333, 0.1658], ["Ga", 0.6667, 0.6667, 0.1658], ["Ga", 0.8333, 1.0, 0.1658], ["Ga", 0.6667, 0.1667, 0.1658], ["Ga", 0.8333, 0.5, 0.1658], ["Ga", 0.0, 0.8333, 0.1658], ["Ga", 1.0, 0.3333, 0.1658], ["N", 0.0, 0.5, 0.1795], ["N", 0.1667, 0.8333, 0.1795], ["N", 0.0, 0.0, 0.1795], ["N", 0.1667, 0.3333, 0.1795], ["N", 0.3333, 0.6667, 0.1795], ["N", 0.3333, 0.1667, 0.1795], ["N", 0.5, 0.5, 0.1795], ["N", 0.6667, 0.8333, 0.1795], ["N", 0.5, 0.0, 0.1795], ["N", 0.6667, 0.3333, 0.1795], ["N", 0.8333, 0.6667, 0.1795], ["N", 0.8333, 0.1667, 0.1795], ["Ga", 0.0, 0.5, 0.2211], ["Ga", 0.1667, 0.8333, 0.2211], ["Ga", 0.0, 0.0, 0.2211], ["Ga", 0.1667, 0.3333, 0.2211], ["Ga", 0.3333, 0.6667, 0.2211], ["Ga", 0.3333, 0.1667, 0.2211], ["Ga", 0.5, 0.5, 0.2211], ["Ga", 0.6667, 0.8333, 0.2211], ["Ga", 0.5, 0.0, 0.2211], ["Ga", 0.6667, 0.3333, 0.2211], ["Ga", 0.8333, 0.6667, 0.2211], ["Ga", 0.8333, 0.1667, 0.2211], ["N", 0.1667, 0.6667, 0.2347], ["N", 0.3333, 1.0, 0.2347], ["N", 0.1667, 0.1667, 0.2347], ["N", 0.3333, 0.5, 0.2347], ["N", 0.5, 0.8333, 0.2347], ["N", 0.5, 0.3333, 0.2347], ["N", 0.6667, 0.6667, 0.2347], ["N", 0.8333, 1.0, 0.2347], ["N", 0.6667, 0.1667, 0.2347], ["N", 0.8333, 0.5, 0.2347], ["N", 0.0, 0.8333, 0.2347], ["N", 1.0, 0.3333, 0.2347], ["H", 0.3333, 1.0, 0.2565], ["H", 0.1667, 0.1667, 0.2565], ["H", 0.3333, 0.5, 0.2565], ["H", 0.5, 0.8333, 0.2565], ["H", 0.6667, 0.6667, 0.2565], ["H", 0.6667, 0.1667, 0.2565], ["H", 0.8333, 0.5, 0.2565], ["H", 0.0, 0.8333, 0.2565], ["H", 1.0, 0.3333, 0.2565], ["O", 0.1563, 0.3368, 0.6352], ["O", 0.0162, 0.5314, 0.6368], ["O", 0.1492, 0.4974, 0.9161], ["Sc", 0.4796, 0.2769, 0.7108], ["O", 0.3242, 0.8441, 0.6819], ["Ti", 0.0089, 0.3428, 0.9359], ["O", 0.7125, 0.8319, 0.8605], ["O", 0.6826, 0.985, 0.9173], ["Sc", 0.1684, 0.6737, 0.9395], ["O", 0.9053, 0.7282, 0.8614], ["O", 0.3422, 0.7726, 0.9089], ["O", 0.9818, 0.6242, 0.9181], ["Sc", 0.6622, 0.6487, 0.9341], ["O", 0.9932, 0.0439, 0.8697], ["Sc", 0.3362, 0.0043, 0.6554], ["O", 0.608, 0.4391, 0.6842], ["Sc", 0.8039, 0.4248, 0.7462], ["O", 0.1737, 0.3297, 0.9606], ["Sc", 0.9802, 0.144, 0.834], ["O", 0.1784, 0.9807, 0.6862], ["Ti", 0.5985, 0.9444, 0.7208], ["O", 0.6968, 0.5054, 0.9142], ["O", 0.17, 0.7154, 0.8578], ["O", 0.6467, 0.3315, 0.6364], ["O", 0.0374, 0.4718, 0.8139], ["O", 0.323, 0.4109, 0.9075], ["O", 0.7444, 0.0191, 0.7471], ["Sc", 0.9958, 0.8304, 0.6539], ["O", 0.8819, 0.8529, 0.6849], ["O", 0.5235, 0.0051, 0.9591], ["O", 0.0688, 0.014, 0.8151], ["O", 0.0293, 0.9724, 0.7376], ["O", 0.016, 0.691, 0.6797], ["Ti", 0.0167, 0.6875, 0.8809], ["Sc", 0.8323, 0.9871, 0.6638], ["Sc", 0.8549, 0.0018, 0.9382], ["O", 0.8292, 0.5161, 0.7848], ["O", 0.1771, 0.2387, 0.7411], ["O", 0.4809, 0.4714, 0.9587], ["Sc", 0.5071, 0.8279, 0.9396], ["O", 0.8245, 0.345, 0.682], ["Ti", 0.287, 0.9267, 0.7147], ["O", 0.2949, 0.5648, 0.8624], ["O", 0.4896, 0.9322, 0.8525], ["O", 0.1432, 0.5262, 0.6868], ["Sc", 0.9647, 0.7769, 0.7157], ["Sc", 0.4546, 0.1238, 0.7665], ["O", 0.7929, 0.2664, 0.7828], ["Sc", 0.3157, 0.8866, 0.8761], ["Ti", 0.3167, 0.3166, 0.942], ["Ti", 0.1535, 0.6484, 0.6612], ["O", 0.6747, 0.8218, 0.9611], ["O", 0.6835, 0.0298, 0.6862], ["Sc", 0.9943, 0.3361, 0.6931], ["Sc", 0.8163, 0.5186, 0.6718], ["O", 0.9997, 0.0085, 0.636], ["O", 0.994, 0.1947, 0.916], ["Sc", 0.153, 0.2398, 0.886], ["Ti", 0.8124, 0.4915, 0.9371], ["O", 0.3233, 0.6846, 0.6384], ["Sc", 0.4917, 0.8207, 0.6624], ["Ti", 0.8462, 0.409, 0.8096], ["O", 0.0082, 0.9911, 0.9605], ["Ti", 0.8665, 0.8583, 0.8758], ["Ti", 0.4923, 0.3467, 0.6543], ["Sc", 0.6767, 0.1794, 0.6597], ["O", 0.5189, 0.6815, 0.9128], ["O", 0.4581, 0.9747, 0.7364], ["O", 0.3357, 0.6853, 0.9621], ["O", 0.596, 0.2923, 0.7457], ["O", 0.8339, 0.5729, 0.7197], ["O", 0.3104, 0.1563, 0.7905], ["O", 0.8232, 0.1505, 0.6385], ["O", 0.3335, 0.172, 0.6342], ["O", 0.3626, 0.0755, 0.8509], ["Sc", 0.8221, 0.288, 0.8726], ["O", 0.6883, 0.3239, 0.9594], ["O", 0.5171, 0.0847, 0.8031], ["O", 0.0293, 0.1612, 0.6876], ["O", 0.0104, 0.4916, 0.9623], ["O", 0.1722, 0.843, 0.6344], ["O", 0.8338, 0.8324, 0.9143], ["O", 0.5045, 0.9989, 0.6371], ["O", 0.9464, 0.4994, 0.8653], ["O", 0.6287, 0.1498, 0.8878], ["O", 0.9287, 0.3224, 0.7344], ["O", 0.0364, 0.3228, 0.8611], ["Ti", 0.148, 0.1205, 0.7138], ["O", 0.7075, 0.3055, 0.8373], ["Sc", 0.6562, 0.9658, 0.874], ["Ti", 0.1101, 0.512, 0.8495], ["O", 0.5242, 0.7819, 0.7044], ["O", 0.1479, 0.8022, 0.7333], ["O", 0.9825, 0.1645, 0.7883], ["O", 0.7903, 0.1163, 0.8478], ["O", 0.6628, 0.8457, 0.6396], ["Sc", 0.1102, 0.0923, 0.7731], ["Sc", 0.1694, 0.1961, 0.6538], ["Sc", 0.6707, 0.1591, 0.9327], ["O", 0.1742, 0.8368, 0.9611], ["O", 0.3266, 0.2758, 0.6845], ["O", 0.2292, 0.1605, 0.9142], ["O", 0.3172, 0.1044, 0.732], ["O", 0.4934, 0.1554, 0.6812], ["O", 0.486, 0.4769, 0.6346], ["Sc", 0.1607, 0.9849, 0.937], ["O", 0.8365, 0.6564, 0.6373], ["O", 0.1513, 0.8723, 0.8986], ["Ti", 0.2468, 0.1175, 0.8276], ["O", 0.8537, 0.3398, 0.9173], ["Ti", 0.336, 0.583, 0.8992], ["Ti", 0.8714, 0.1864, 0.7621], ["Ti", 0.5449, 0.1134, 0.8395], ["O", 0.3183, 0.1639, 0.9616], ["O", 0.8474, 0.1713, 0.9603], ["O", 0.2179, 0.2457, 0.8439], ["O", 0.8024, 0.6229, 0.962]]}, "structure_after_r2scan": {"lattice_angstrom": [[9.567, 5.524, 0.0], [-9.567, 5.524, 0.0], [0.0, 0.0, 46.982]], "sites_fractional": [["Ga", 0.0004, 0.5044, 0.5982], ["Ga", 0.1667, 0.8345, 0.5954], ["Ga", 0.999, 0.0039, 0.5959], ["Ga", 0.1657, 0.3396, 0.5967], ["Ga", 0.3308, 0.6693, 0.599], ["Ga", 0.3338, 0.1706, 0.5941], ["Ga", 0.4982, 0.5033, 0.5956], ["Ga", 0.6662, 0.8355, 0.5999], ["Ga", 0.5026, 0.0009, 0.5971], ["Ga", 0.6658, 0.3362, 0.5965], ["Ga", 0.8303, 0.6645, 0.5982], ["Ga", 0.8348, 0.1681, 0.599], ["N", 0.1669, 0.6681, 0.5833], ["N", 0.3359, 0.0026, 0.5832], ["N", 0.1658, 0.1702, 0.5828], ["N", 0.3328, 0.506, 0.5835], ["N", 0.4998, 0.8331, 0.5845], ["N", 0.5009, 0.337, 0.5823], ["N", 0.6673, 0.671, 0.5844], ["N", 0.8307, 0.0006, 0.584], ["N", 0.6679, 0.1691, 0.5842], ["N", 0.8332, 0.5012, 0.5837], ["N", 0.9978, 0.8346, 0.5838], ["N", 0.9967, 0.3362, 0.5841], ["Ga", 0.167, 0.6661, 0.542], ["Ga", 0.3342, 0.0001, 0.5416], ["Ga", 0.1661, 0.1672, 0.5415], ["Ga", 0.3331, 0.5012, 0.5421], ["Ga", 0.5, 0.8327, 0.5427], ["Ga", 0.5008, 0.3342, 0.5412], ["Ga", 0.6674, 0.6682, 0.5425], ["Ga", 0.8321, 0.9999, 0.5424], ["Ga", 0.6673, 0.167, 0.5424], ["Ga", 0.8338, 0.5004, 0.5422], ["Ga", 0.9992, 0.8332, 0.5421], ["Ga", 0.9989, 0.3336, 0.5425], ["N", 0.0, 0.5, 0.5283], ["N", 0.1667, 0.8333, 0.5283], ["N", 0.0, 0.0, 0.5283], ["N", 0.1667, 0.3333, 0.5283], ["N", 0.3333, 0.6667, 0.5283], ["N", 0.3333, 0.1667, 0.5283], ["N", 0.5, 0.5, 0.5283], ["N", 0.6667, 0.8333, 0.5283], ["N", 0.5, 0.0, 0.5283], ["N", 0.6667, 0.3333, 0.5283], ["N", 0.8333, 0.6667, 0.5283], ["N", 0.8333, 0.1667, 0.5283], ["Ga", 0.0, 0.5, 0.4866], ["Ga", 0.1667, 0.8333, 0.4866], ["Ga", 0.0, 0.0, 0.4866], ["Ga", 0.1667, 0.3333, 0.4866], ["Ga", 0.3333, 0.6667, 0.4866], ["Ga", 0.3333, 0.1667, 0.4866], ["Ga", 0.5, 0.5, 0.4866], ["Ga", 0.6667, 0.8333, 0.4866], ["Ga", 0.5, 0.0, 0.4866], ["Ga", 0.6667, 0.3333, 0.4866], ["Ga", 0.8333, 0.6667, 0.4866], ["Ga", 0.8333, 0.1667, 0.4866], ["N", 0.1667, 0.6667, 0.473], ["N", 0.3333, 1.0, 0.473], ["N", 0.1667, 0.1667, 0.473], ["N", 0.3333, 0.5, 0.473], ["N", 0.5, 0.8333, 0.473], ["N", 0.5, 0.3333, 0.473], ["N", 0.6667, 0.6667, 0.473], ["N", 0.8333, 1.0, 0.473], ["N", 0.6667, 0.1667, 0.473], ["N", 0.8333, 0.5, 0.473], ["N", 0.0, 0.8333, 0.473], ["N", 1.0, 0.3333, 0.473], ["Ga", 0.1667, 0.6667, 0.4314], ["Ga", 0.3333, 1.0, 0.4314], ["Ga", 0.1667, 0.1667, 0.4314], ["Ga", 0.3333, 0.5, 0.4314], ["Ga", 0.5, 0.8333, 0.4314], ["Ga", 0.5, 0.3333, 0.4314], ["Ga", 0.6667, 0.6667, 0.4314], ["Ga", 0.8333, 1.0, 0.4314], ["Ga", 0.6667, 0.1667, 0.4314], ["Ga", 0.8333, 0.5, 0.4314], ["Ga", 0.0, 0.8333, 0.4314], ["Ga", 1.0, 0.3333, 0.4314], ["N", 0.0, 0.5, 0.4177], ["N", 0.1667, 0.8333, 0.4177], ["N", 0.0, 0.0, 0.4177], ["N", 0.1667, 0.3333, 0.4177], ["N", 0.3333, 0.6667, 0.4177], ["N", 0.3333, 0.1667, 0.4177], ["N", 0.5, 0.5, 0.4177], ["N", 0.6667, 0.8333, 0.4177], ["N", 0.5, 0.0, 0.4177], ["N", 0.6667, 0.3333, 0.4177], ["N", 0.8333, 0.6667, 0.4177], ["N", 0.8333, 0.1667, 0.4177], ["Ga", 0.0, 0.5, 0.3761], ["Ga", 0.1667, 0.8333, 0.3761], ["Ga", 0.0, 0.0, 0.3761], ["Ga", 0.1667, 0.3333, 0.3761], ["Ga", 0.3333, 0.6667, 0.3761], ["Ga", 0.3333, 0.1667, 0.3761], ["Ga", 0.5, 0.5, 0.3761], ["Ga", 0.6667, 0.8333, 0.3761], ["Ga", 0.5, 0.0, 0.3761], ["Ga", 0.6667, 0.3333, 0.3761], ["Ga", 0.8333, 0.6667, 0.3761], ["Ga", 0.8333, 0.1667, 0.3761], ["N", 0.1667, 0.6667, 0.3625], ["N", 0.3333, 1.0, 0.3625], ["N", 0.1667, 0.1667, 0.3625], ["N", 0.3333, 0.5, 0.3625], ["N", 0.5, 0.8333, 0.3625], ["N", 0.5, 0.3333, 0.3625], ["N", 0.6667, 0.6667, 0.3625], ["N", 0.8333, 1.0, 0.3625], ["N", 0.6667, 0.1667, 0.3625], ["N", 0.8333, 0.5, 0.3625], ["N", 0.0, 0.8333, 0.3625], ["N", 1.0, 0.3333, 0.3625], ["H", 0.3333, 1.0, 0.3407], ["H", 0.1667, 0.1667, 0.3407], ["H", 0.3333, 0.5, 0.3407], ["H", 0.5, 0.8333, 0.3407], ["H", 0.6667, 0.6667, 0.3407], ["H", 0.6667, 0.1667, 0.3407], ["H", 0.8333, 0.5, 0.3407], ["H", 0.0, 0.8333, 0.3407], ["H", 1.0, 0.3333, 0.3407], ["Ga", 0.0007, 0.4979, 0.0013], ["Ga", 0.1673, 0.8323, 0.0], ["Ga", 0.0022, 0.9982, 0.0], ["Ga", 0.1669, 0.3312, 0.0006], ["Ga", 0.3331, 0.6659, 0.0006], ["Ga", 0.3338, 0.1644, 0.0006], ["Ga", 0.4981, 0.495, 0.9986], ["Ga", 0.6676, 0.8298, 0.0006], ["Ga", 0.5018, 0.9999, 0.9988], ["Ga", 0.6685, 0.3308, 0.9988], ["Ga", 0.832, 0.6617, 0.0003], ["Ga", 0.8339, 0.1665, 0.0001], ["N", 0.1665, 0.666, 0.0141], ["N", 0.3352, 0.9985, 0.0133], ["N", 0.1669, 0.1651, 0.0141], ["N", 0.3342, 0.4987, 0.0133], ["N", 0.5019, 0.8334, 0.0135], ["N", 0.5022, 0.3316, 0.0129], ["N", 0.6642, 0.6613, 0.0133], ["N", 0.8346, 0.9989, 0.0132], ["N", 0.6674, 0.1653, 0.0135], ["N", 0.8333, 0.4964, 0.014], ["N", 0.9987, 0.8298, 0.0134], ["N", 0.0012, 0.331, 0.014], ["Ga", 0.1667, 0.6669, 0.0554], ["Ga", 0.334, 0.9998, 0.055], ["Ga", 0.1666, 0.1665, 0.0554], ["Ga", 0.3339, 0.5, 0.055], ["Ga", 0.5004, 0.8339, 0.055], ["Ga", 0.5008, 0.3335, 0.0547], ["Ga", 0.666, 0.6655, 0.055], ["Ga", 0.8337, 0.0001, 0.055], ["Ga", 0.6665, 0.1666, 0.0549], ["Ga", 0.833, 0.4992, 0.0552], ["Ga", 0.9998, 0.8327, 0.055], ["Ga", 0.0002, 0.3329, 0.0554], ["N", 0.0, 0.5, 0.0689], ["N", 0.1667, 0.8333, 0.0689], ["N", 0.0, 0.0, 0.0689], ["N", 0.1667, 0.3333, 0.0689], ["N", 0.3333, 0.6667, 0.0689], ["N", 0.3333, 0.1667, 0.0689], ["N", 0.5, 0.5, 0.0689], ["N", 0.6667, 0.8333, 0.0689], ["N", 0.5, 0.0, 0.0689], ["N", 0.6667, 0.3333, 0.0689], ["N", 0.8333, 0.6667, 0.0689], ["N", 0.8333, 0.1667, 0.0689], ["Ga", 0.0, 0.5, 0.1106], ["Ga", 0.1667, 0.8333, 0.1106], ["Ga", 0.0, 0.0, 0.1106], ["Ga", 0.1667, 0.3333, 0.1106], ["Ga", 0.3333, 0.6667, 0.1106], ["Ga", 0.3333, 0.1667, 0.1106], ["Ga", 0.5, 0.5, 0.1106], ["Ga", 0.6667, 0.8333, 0.1106], ["Ga", 0.5, 0.0, 0.1106], ["Ga", 0.6667, 0.3333, 0.1106], ["Ga", 0.8333, 0.6667, 0.1106], ["Ga", 0.8333, 0.1667, 0.1106], ["N", 0.1667, 0.6667, 0.1242], ["N", 0.3333, 1.0, 0.1242], ["N", 0.1667, 0.1667, 0.1242], ["N", 0.3333, 0.5, 0.1242], ["N", 0.5, 0.8333, 0.1242], ["N", 0.5, 0.3333, 0.1242], ["N", 0.6667, 0.6667, 0.1242], ["N", 0.8333, 1.0, 0.1242], ["N", 0.6667, 0.1667, 0.1242], ["N", 0.8333, 0.5, 0.1242], ["N", 0.0, 0.8333, 0.1242], ["N", 1.0, 0.3333, 0.1242], ["Ga", 0.1667, 0.6667, 0.1658], ["Ga", 0.3333, 1.0, 0.1658], ["Ga", 0.1667, 0.1667, 0.1658], ["Ga", 0.3333, 0.5, 0.1658], ["Ga", 0.5, 0.8333, 0.1658], ["Ga", 0.5, 0.3333, 0.1658], ["Ga", 0.6667, 0.6667, 0.1658], ["Ga", 0.8333, 1.0, 0.1658], ["Ga", 0.6667, 0.1667, 0.1658], ["Ga", 0.8333, 0.5, 0.1658], ["Ga", 0.0, 0.8333, 0.1658], ["Ga", 1.0, 0.3333, 0.1658], ["N", 0.0, 0.5, 0.1795], ["N", 0.1667, 0.8333, 0.1795], ["N", 0.0, 0.0, 0.1795], ["N", 0.1667, 0.3333, 0.1795], ["N", 0.3333, 0.6667, 0.1795], ["N", 0.3333, 0.1667, 0.1795], ["N", 0.5, 0.5, 0.1795], ["N", 0.6667, 0.8333, 0.1795], ["N", 0.5, 0.0, 0.1795], ["N", 0.6667, 0.3333, 0.1795], ["N", 0.8333, 0.6667, 0.1795], ["N", 0.8333, 0.1667, 0.1795], ["Ga", 0.0, 0.5, 0.2211], ["Ga", 0.1667, 0.8333, 0.2211], ["Ga", 0.0, 0.0, 0.2211], ["Ga", 0.1667, 0.3333, 0.2211], ["Ga", 0.3333, 0.6667, 0.2211], ["Ga", 0.3333, 0.1667, 0.2211], ["Ga", 0.5, 0.5, 0.2211], ["Ga", 0.6667, 0.8333, 0.2211], ["Ga", 0.5, 0.0, 0.2211], ["Ga", 0.6667, 0.3333, 0.2211], ["Ga", 0.8333, 0.6667, 0.2211], ["Ga", 0.8333, 0.1667, 0.2211], ["N", 0.1667, 0.6667, 0.2347], ["N", 0.3333, 1.0, 0.2347], ["N", 0.1667, 0.1667, 0.2347], ["N", 0.3333, 0.5, 0.2347], ["N", 0.5, 0.8333, 0.2347], ["N", 0.5, 0.3333, 0.2347], ["N", 0.6667, 0.6667, 0.2347], ["N", 0.8333, 1.0, 0.2347], ["N", 0.6667, 0.1667, 0.2347], ["N", 0.8333, 0.5, 0.2347], ["N", 0.0, 0.8333, 0.2347], ["N", 1.0, 0.3333, 0.2347], ["H", 0.3333, 1.0, 0.2565], ["H", 0.1667, 0.1667, 0.2565], ["H", 0.3333, 0.5, 0.2565], ["H", 0.5, 0.8333, 0.2565], ["H", 0.6667, 0.6667, 0.2565], ["H", 0.6667, 0.1667, 0.2565], ["H", 0.8333, 0.5, 0.2565], ["H", 0.0, 0.8333, 0.2565], ["H", 1.0, 0.3333, 0.2565], ["O", 0.1628, 0.3394, 0.6349], ["O", 0.0153, 0.5368, 0.6371], ["O", 0.1468, 0.4978, 0.916], ["Sc", 0.4823, 0.2847, 0.7105], ["O", 0.3223, 0.8492, 0.6818], ["Ti", 0.0047, 0.3422, 0.9361], ["O", 0.708, 0.8346, 0.8607], ["O", 0.679, 0.9864, 0.9174], ["Sc", 0.1652, 0.6746, 0.9391], ["O", 0.8985, 0.729, 0.8608], ["O", 0.3398, 0.7743, 0.9088], ["O", 0.9775, 0.619, 0.9167], ["Sc", 0.6597, 0.6495, 0.934], ["O", 0.9897, 0.0462, 0.8701], ["Sc", 0.3384, 0.0107, 0.6552], ["O", 0.6176, 0.4435, 0.6837], ["Sc", 0.7986, 0.4306, 0.7503], ["O", 0.1715, 0.3305, 0.9604], ["Sc", 0.9733, 0.1462, 0.8347], ["O", 0.18, 0.9916, 0.6853], ["Ti", 0.5941, 0.9506, 0.7213], ["O", 0.6936, 0.5056, 0.9142], ["O", 0.1642, 0.7133, 0.8581], ["O", 0.6531, 0.3367, 0.6364], ["O", 0.0418, 0.4733, 0.8134], ["O", 0.32, 0.4106, 0.9073], ["O", 0.7383, 0.03, 0.7479], ["Sc", 0.9972, 0.8357, 0.6546], ["O", 0.8841, 0.8601, 0.6855], ["O", 0.5222, 0.0059, 0.9595], ["O", 0.0598, 0.0141, 0.8158], ["O", 0.0207, 0.9691, 0.7389], ["O", 0.0132, 0.6933, 0.6802], ["Ti", 0.0097, 0.6869, 0.8801], ["Sc", 0.8325, 0.9918, 0.6636], ["Sc", 0.8507, 0.0026, 0.9383], ["O", 0.8287, 0.5263, 0.789], ["O", 0.1599, 0.235, 0.7412], ["O", 0.4784, 0.4724, 0.9587], ["Sc", 0.5038, 0.8289, 0.9398], ["O", 0.8319, 0.3461, 0.6813], ["Ti", 0.2852, 0.9342, 0.7143], ["O", 0.2927, 0.5659, 0.8623], ["O", 0.4831, 0.9355, 0.8523], ["O", 0.1446, 0.5321, 0.6871], ["Sc", 0.9575, 0.772, 0.7165], ["Sc", 0.4455, 0.1291, 0.7666], ["O", 0.7903, 0.2782, 0.7855], ["Sc", 0.3089, 0.8861, 0.8761], ["Ti", 0.314, 0.3172, 0.942], ["Ti", 0.155, 0.6536, 0.6616], ["O", 0.6717, 0.8223, 0.961], ["O", 0.6769, 0.0281, 0.686], ["Sc", 0.9975, 0.343, 0.6963], ["Sc", 0.8207, 0.5173, 0.6696], ["O", 0.0007, 0.0118, 0.6361], ["O", 0.9904, 0.1953, 0.9161], ["Sc", 0.1499, 0.2417, 0.8861], ["Ti", 0.8094, 0.4918, 0.9371], ["O", 0.3236, 0.6895, 0.6386], ["Sc", 0.4927, 0.8244, 0.6632], ["Ti", 0.8485, 0.4221, 0.8137], ["O", 0.0043, 0.9928, 0.9606], ["Ti", 0.8621, 0.8601, 0.8758], ["Ti", 0.4948, 0.3547, 0.6545], ["Sc", 0.6777, 0.1818, 0.6598], ["O", 0.5155, 0.6816, 0.9131], ["O", 0.4552, 0.9845, 0.7361], ["O", 0.3315, 0.6864, 0.962], ["O", 0.59, 0.2989, 0.7467], ["O", 0.8335, 0.5731, 0.7224], ["O", 0.2981, 0.1584, 0.79], ["O", 0.8203, 0.1488, 0.638], ["O", 0.3363, 0.1774, 0.634], ["O", 0.3516, 0.0747, 0.8512], ["Sc", 0.8141, 0.2885, 0.8732], ["O", 0.6866, 0.3253, 0.9595], ["O", 0.5074, 0.0894, 0.8031], ["O", 0.0282, 0.1667, 0.6878], ["O", 0.0073, 0.4939, 0.962], ["O", 0.1727, 0.8474, 0.6346], ["O", 0.8309, 0.8338, 0.9143], ["O", 0.5043, 0.0021, 0.6371], ["O", 0.9345, 0.4975, 0.8609], ["O", 0.6211, 0.1496, 0.8886], ["O", 0.9223, 0.331, 0.7366], ["O", 0.0307, 0.3242, 0.8617], ["Ti", 0.1334, 0.1131, 0.7149], ["O", 0.6969, 0.3038, 0.8385], ["Sc", 0.6486, 0.966, 0.8741], ["Ti", 0.108, 0.5112, 0.8489], ["O", 0.5193, 0.786, 0.7059], ["O", 0.1468, 0.8099, 0.733], ["O", 0.9743, 0.168, 0.7895], ["O", 0.7858, 0.1183, 0.8489], ["O", 0.6613, 0.8471, 0.6397], ["Sc", 0.0978, 0.0935, 0.7741], ["Sc", 0.1727, 0.2006, 0.6547], ["Sc", 0.6662, 0.1595, 0.9329], ["O", 0.1681, 0.8359, 0.9607], ["O", 0.3389, 0.2918, 0.6831], ["O", 0.2248, 0.1609, 0.9142], ["O", 0.3126, 0.1121, 0.7312], ["O", 0.495, 0.1593, 0.6813], ["O", 0.4933, 0.486, 0.6344], ["Sc", 0.1549, 0.9856, 0.9371], ["O", 0.8396, 0.6619, 0.6371], ["O", 0.143, 0.8699, 0.8982], ["Ti", 0.2388, 0.1189, 0.8275], ["O", 0.8501, 0.3398, 0.9173], ["Ti", 0.3332, 0.5837, 0.8992], ["Ti", 0.8631, 0.1952, 0.7643], ["Ti", 0.5348, 0.116, 0.8395], ["O", 0.3139, 0.1633, 0.9616], ["O", 0.8462, 0.1733, 0.9604], ["O", 0.2116, 0.2486, 0.8435], ["O", 0.8022, 0.6252, 0.9617]]}, "definitions": "The barrier for holes is the channel's valence edge less the insulator's, and that for electrons is the insulator's conduction edge less the channel's. By our own rule, the glass's valence edge passes over one filled level for every 20 anions, which in oxides usually puts it 0.2 to 0.7 eV under the highest, and with nitrogen can put it further. Its conduction edge passes over up to as many empty levels that are spread over fewer than ten atoms.", "run_times": ["r²SCAN and HSE06 on the channel's crystal (4 atoms): 11 s on 16 vCPUs (Intel Xeon).", "melt, quench and vibrations of the glass with PET-MAD, 6 runs (108 atoms): 1,281 to 2,616 s each on 4 vCPUs (AMD EPYC, Intel Xeon).", "r²SCAN relaxation of the glass in the DFT code, 6 runs (108 atoms): 129 to 663 s each on 16 vCPUs (AMD EPYC, Intel Xeon).", "levels of the glass in the DFT code, once with HSE06 and twice with dielectric-dependent PBE0, 6 runs (108 atoms): 391 to 522 s each on 16 vCPUs (AMD EPYC, Intel Xeon).", "melt and quench of the insulator on the channel with PET-MAD, 10 runs (285 atoms): 726 to 2,627 s each on 16 vCPUs (AMD EPYC, Intel Xeon).", "r²SCAN relaxation of the stack in the DFT code, 10 runs (375 atoms): 384 to 716 s each on 16 vCPUs (AMD EPYC, Intel Xeon)."]}